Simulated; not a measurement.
{"formula": "Pb4Ga4GeS12", "space_group": "P-42_1c", "property": "the band gap in LAK, TASK, mTASK or HLE17, semilocal stand-ins for a hybrid", "method": {"name": "a meta-GGA made for gaps, starting from the crystal as relaxed in r²SCAN", "program": "VASP 6.6.1", "settings": {"functional": "HLE17"}, "run_in": "HLE17", "in_general": "Each meta-GGA is self-consistent on the ground state's structure and magnetic order, without spin–orbit coupling. Against measured gaps, our mean signed errors for s–p semiconductors and for insulators over 4.5 eV were: TASK +0.1 and −0.5 eV, mTASK +0.4 and +0.5, LAK −0.2 and −2.4, HLE17 −0.3 and −1.7, and r²SCAN −0.6 and −2.5. All were low for oxides with empty d shells, and TASK averaged −0.7 in oxides and fluorides. VASP gives the levels, and our own scripts find the band edges. Any check in GPAW calls Libxc through a wrapper of our own for LAK and HLE17, and makes some of its PAW files afresh.", "caveats": ["HLE17's authors scaled its exchange and correlation empirically, partly to match semiconductors' measured band gaps, and this crystal may have been among those used."]}, "structure": {"cell": {"a": 12.782, "c": 6.21}, "sites": [["Pb", "8e", 0.0079, 0.3166, 0.4057], ["Ga", "8e", 0.148, 0.764, 0.957], ["Ge", "2a", 0, 0, 0], ["S", "8e", 0.019, 0.6406, 0.9652], ["S", "8e", 0.0923, 0.0966, 0.2294], ["S", "8e", 0.1898, 0.7943, 0.3092]], "relaxed_in": "r²SCAN", "starting_structure": "a measured one from the Crystallography Open Database"}, "values": {"band_gap_in_HLE17_in_eV": 2.87, "excess_of_the_least_direct_gap_over_the_band_gap_in_HLE17_in_eV": 0.13}, "notes_on_the_results": {"notes": ["Band gap in HLE17, by VASP, on the structure that r²SCAN gave: 2.87 eV, indirect, from M to A. The least direct gap is 3.00 eV, at A.", "Band gap in r²SCAN itself, by our DFT code in the ground state: 2.68 eV, indirect, from M to A."]}, "run_times": {"this_calculation": ["VASP, HLE17 ground state and band-edge search (42 atoms, 12 k-points): 79 min on 16 vCPUs (AMD EPYC)."]}}